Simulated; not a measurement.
{"formula": "PtO2", "space_group": "Pnnm", "property": "lattice thermal conductivity", "of": {"temperature_K": 600}, "method": {"name": "the phonons' Boltzmann equation with three-phonon, four-phonon and isotope scattering, and wave-like tunnelling between branches, on forces from r²SCAN", "program": "The DFT code, phono3py 4.13 and FourPhonon 1.3, with our own scripts for the force constants", "known_error": "In our test of r²SCAN near 300 K on 44 crystals that are bonded in three dimensions, it lay typically 13% above single crystals' measured values and 50% above polycrystals', and one in ten was off by a factor of 2."}, "notes": ["The conductivity is a mean over directions, for the perfect lattice as it is at 0 K, whether or not that survives to this temperature.", "The force constants were fitted to the forces in 156 randomly displaced supercells, with Born charges found by perturbation theory with r²SCAN.", "The strongest bonds set the cubic forces' share, which says little of a loosely held atom.", "The carriers' medians are weighted by the heat that each mode carries, and that of the free path needn't be the product of the other two. These medians follow whichever modes still carry the heat, so more scattering can raise them.", "The carriers' speed along a direction is only its part that way, and the figures that name no direction are of the mean.", "Branches are counted from the lowest at each wavevector.", "The phonons' mesh has 2,057 wavevectors, and a listed mode's share of the heat is that of all its equivalent wavevectors together. The modes nearest Γ also stand for the longer waves that the mesh misses, so their shares, and those of the lowest frequencies, depend on the mesh.", "The grains' walls are taken to scatter every phonon. The values by axis within one grain have the bulk crystal's tunnelling.", "Wavevectors q are in the reciprocal axes of the conventional cell.", "The values leave out spin–orbit coupling.", "The remaining notes are on the crystal's structure and ground state.", "The measured crystal that matches it was made under high pressure, and may be only metastable at normal pressure."], "caution": "The crystal's structure or ground state is in some doubt; see the notes after the results.", "values": {"conductivity_W_per_m_K": 53, "conductivity_by_axis_W_per_m_K": {"a": 40, "b": 38, "c": 82}, "isotopically_pure_conductivity_W_per_m_K": 54, "conductivity_in_100_nm_grains_W_per_m_K": 29, "conductivity_by_axis_within_one_100_nm_grain_W_per_m_K": {"a": 23, "b": 21, "c": 45}, "frequency_below_which_heat_is_carried_in_100_nm_grains_cm-1": {"50%": 149, "90%": 241}, "percent_of_heat_by_the_lowest_three_branches_in_100_nm_grains": 64, "lattice_thermal_diffusivity_mm2_per_s": 15, "isochoric_heat_capacity_MJ_per_m3_K": 3.49, "heat_carriers": {"median_free_path_nm": 61, "median_speed_km_per_s": 3.3, "median_lifetime_ps": 19, "percent_of_heat_capacity_that_carries_half_the_heat": 4.0}, "heat_carriers_along_the_best_direction": {"median_speed_km_per_s": 2.9, "median_lifetime_ps": 19, "percent_of_heat_capacity_that_carries_half_the_heat": 2.6}, "heat_carriers_along_the_worst_direction": {"median_speed_km_per_s": 2.5, "median_lifetime_ps": 20, "percent_of_heat_capacity_that_carries_half_the_heat": 1.7}, "frequency_below_which_heat_is_carried_cm-1": {"50%": 133, "90%": 213}, "percent_of_heat_by_frequency_cm-1": {"0 to 50": 15, "50 to 100": 18, "100 to 150": 29, "150 to 200": 26, "200 to 250": 7, "250 to 300": 2, "over 300": 4}, "percent_of_heat_by_branch": {"1": 23, "2": 18, "3": 33, "4": 11, "5": 7, "6": 4, "7 to 18": 5}, "modes_that_carry_the_most_heat": [{"branch": 3, "at": "q = (0, 0, 1/17)", "equivalent_wavevectors": 2, "frequency_cm-1": 40, "speed_km_per_s": 6.4, "lifetime_ps": 290, "percent_of_heat": 2.5}, {"branch": 3, "at": "q = (0, 1/11, 1/17)", "equivalent_wavevectors": 4, "frequency_cm-1": 53, "speed_km_per_s": 5.9, "lifetime_ps": 96, "percent_of_heat": 1.3}, {"branch": 3, "at": "q = (1/11, 0, 1/17)", "equivalent_wavevectors": 4, "frequency_cm-1": 51, "speed_km_per_s": 5.7, "lifetime_ps": 97, "percent_of_heat": 1.2}, {"branch": 3, "at": "q = (0, 1/11, 0)", "equivalent_wavevectors": 2, "frequency_cm-1": 33, "speed_km_per_s": 4.9, "lifetime_ps": 210, "percent_of_heat": 1.2}, {"branch": 3, "at": "q = (1/11, 0, 0)", "equivalent_wavevectors": 2, "frequency_cm-1": 34, "speed_km_per_s": 5.1, "lifetime_ps": 160, "percent_of_heat": 1.0}, {"branch": 2, "at": "q = (1/11, 1/11, 0)", "equivalent_wavevectors": 4, "frequency_cm-1": 28, "speed_km_per_s": 3.1, "lifetime_ps": 230, "percent_of_heat": 0.9}, {"branch": 1, "at": "q = (0, 1/11, 0)", "equivalent_wavevectors": 2, "frequency_cm-1": 21, "speed_km_per_s": 3.2, "lifetime_ps": 320, "percent_of_heat": 0.8}, {"branch": 3, "at": "q = (1/11, 1/11, 1/17)", "equivalent_wavevectors": 8, "frequency_cm-1": 67, "speed_km_per_s": 5.8, "lifetime_ps": 32, "percent_of_heat": 0.7}], "heat_capacity_weighted_anharmonic_linewidth_percent_of_frequency": 0.63, "cubic_forces_at_classical_thermal_displacements_percent_of_harmonic": 17, "four_phonon_percent_of_heat_carrying_phonons_scattering": 7, "tunnelling_percent_of_conductivity": 0}, "structure": {"cell": {"a": 4.53, "b": 4.51, "c": 3.147}, "sites": [["Pt", "2a", 0, 0, 0], ["O", "4g", 0.2621, 0.3578, 0]], "relaxed_in": "r²SCAN", "starting_structure": "a measured one from the Crystallography Open Database"}, "ground_state": {"method": "r²SCAN", "program": "dft", "energy_above_hull_meV_per_atom": 0, "magnetic_order": "none"}, "notes_on_the_results": {"notes": ["The conductivity would be 9% higher without four-phonon scattering, and 4% lower in the relaxation-time approximation.", "Our own correction for the longest sound waves, which phono3py's mesh samples poorly, gives 6% of the conductivity.", "By the fitted force constants, the lowest optical mode at Γ is 176 cm⁻¹, moving the atoms mostly along c, with 97% of its kinetic energy on Pt; and the lowest mode of the waves that double the cell, at q = (1/2, 1/2, 0), is 104 cm⁻¹, with 92% of its kinetic energy on Pt.", "A separate calculation of its harmonic spectrum, by frozen waves, found no imaginary mode at its own wavevectors.", "The remaining notes are on the crystal's structure and ground state.", "In our tests on compounds of Rh, Ir, Pd, Pt or Au with oxygen or a halogen, so narrow a gap in r²SCAN was typically 45 to 65% narrower than HSE06's, which may itself be too wide."]}, "run_times": {"this_property": ["Drawing of randomly displaced supercells: 1 s on 4 vCPUs (Intel Xeon).", "r²SCAN single point, 158 runs: from 8 s (18 atoms, 3×3×3 k-mesh) to 25 s (30 atoms, 3×3×3 k-mesh) on 4 vCPUs (AMD EPYC), summing to 42 min.", "r²SCAN single point, 2 runs (30 atoms, 48 k-points): 11 to 12 s each on 16 vCPUs (AMD EPYC).", "r²SCAN DFPT permittivity and Born charges with their ground state (6 atoms, 350 k-points, further k-points of its own for the field's response): 16 s on 16 vCPUs (AMD EPYC).", "phono3py and FourPhonon, phonon Boltzmann transport with three-phonon scattering and randomly sampled four-phonon processes, after a fit of force constants to given forces (6 atoms, 2,057 three-phonon q-points): 3.7 min on 16 vCPUs (AMD EPYC).", "Together these used 4.0 vCPU-hours."]}}